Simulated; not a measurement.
{"formula": "AgGa3", "space_group": "Pmm2", "property": "Bader charges", "method": {"name": "r²SCAN, with Bader's analysis of the density", "program": "our DFT code", "known_error": "In our tests on over 100 crystals, our DFT code's and VASP's mean charges of an element differed by 0.01 e in the median, and by about 0.3 e at most, in perchlorates, where our DFT code's match a calculation with all the electrons."}, "notes": ["Sites are numbered by element in the order of the structure's list, and are given only where an element's atoms differ by 0.05 e or more.", "A Bader charge is not an oxidation state: in a salt it's usually smaller, and in an alloy it also counts how the atoms share the space.", "Our own script averages the atoms' charges, and gives any maximum of the density on a bond between two like atoms of a non-metal or metalloid to those atoms.", "Electrons between the atoms, as in an electride, count as an atom's unless the density has a maximum there."], "structure": {"cell": {"a": 2.914, "b": 2.964, "c": 8.279}, "sites": [["Ag", "1a", 0, 0, 0], ["Ga", "1b", 0, 0.5, 0.2733], ["Ga", "1c", 0.5, 0, 0.5043], ["Ga", "1d", 0.5, 0.5, 0.7741]], "relaxed_in": "r²SCAN", "starting_structure": "a calculated one from the Alexandria database"}, "values": {"mean_charges_e": {"Ag": -0.17, "Ga": 0.06}, "charges_of_unlike_sites_e": {"Ga1": 0.07, "Ga2": -0.01, "Ga3": 0.11}, "mean_basin_volumes_Å3": {"Ag": 18.9, "Ga": 17.6}}, "ground_state": {"method": "r²SCAN", "program": "our DFT code", "energy_above_hull_meV_per_atom": 79, "magnetic_order": "none"}, "run_times": {"this_property": ["Our DFT code, r²SCAN single point with Bader charges (4 atoms, 2,860 k-points): 35 s on 4 vCPUs (AMD EPYC)."]}}